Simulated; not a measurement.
{"formula": "K2GeF6", "space_group": "P6_3mc", "property": "surface energy and band edges", "of": {"face": "(1 0 -1 1)", "terminations": ["half a plane of K, with K at 0.25 Å and F at 0.41 Å beneath it as cut", "half a plane of K, with 3 F at 0.30 Å beneath it as cut"]}, "method": {"name": "r²SCAN on a slab", "program": "dft"}, "notes": ["The cut leaves half of one plane on each side, and a face that ends in a whole plane can have very different values.", "The cut breaks 31.8 K–F (2.80 to 3.05 Å) bonds per nm², for the two new faces together.", "The slab's two sides differ, so its energy and stress are their means, and any pair of numbers is in the order of the terminations.", "The slab is bare and stoichiometric. A learned potential (PET-OMat) chose its cut.", "The remaining notes are on the crystal's structure and ground state.", "The gap of a halide in r²SCAN is typically 25 to 35% too narrow, by our tests."], "caution": "Some of these results are doubtful; see the notes after them.", "values": {"mean_surface_energy_J_per_m2": null, "ionisation_energy_eV": null, "electron_affinity_eV": null}, "structure": {"cell": {"a": 5.696, "c": 9.26}, "sites": [["K", "2a", 0, 0, 0], ["K", "2b", "1/3", "2/3", 0.2237], ["Ge", "2b", "1/3", "2/3", 0.8402], ["F", "6c", 0.1811, 0.8189, 0.7327], ["F", "6c", 0.4817, 0.5183, 0.9546]], "relaxed_in": "r²SCAN", "starting_structure": "a calculated one from the Materials Project", "slab": {"atoms": 180, "thickness_A": 21.8, "surface_cell": {"a": 10.87, "b": 11.39, "gamma": 105.2}}}, "ground_state": {"method": "r²SCAN", "program": "dft", "energy_above_hull_meV_per_atom": 0, "magnetic_order": "none"}, "notes_on_the_results": {"notes": ["As cut, the slab has an electric field inside, from a polar cut or from charge that passes between its sides, and it wasn't relaxed. Another termination of this face needn't have one. Such a field tilts a slab's levels, and makes its energy depend on its thickness. So its figures are unreliable, and none is given as a value."], "on_the_method": {"known_error": "None applies, since it gives no value."}}, "run_times": {"this_property": ["The learned potential PET-OMat, first guess at the structure, which DFT may not use (18 atoms): 10 s on 4 vCPUs (AMD EPYC).", "The learned potential PET-OMat, screening and relaxations of candidate slabs, 5 runs (at most 128 atoms): from 82 s to 6.0 min (both of those: 1 face) on 16 vCPUs, summing to 18 min.", "r²SCAN single point, 11 runs: from 18 s (54 atoms, 16 k-points, cell with vacuum) to 34 min (180 atoms, 25 k-points, cell with vacuum) on 16 vCPUs (Intel Xeon), summing to 50 min.", "r²SCAN single point, 3 runs: from 26 s (18 atoms, 64 k-points) to 77 s (54 atoms, 6 k-points, cell with vacuum) on 4 vCPUs (Intel Xeon), summing to 2.3 min.", "r²SCAN single point, 5 runs: from 11 s (18 atoms, 81 k-points) to 1.9 min (54 atoms, 12 k-points, cell with vacuum) on 4 vCPUs, summing to 2.9 min.", "r²SCAN relaxation in a fixed cell (54 atoms, 6 k-points, cell with vacuum, 5 steps): 2.0 min on 4 vCPUs (Intel Xeon Platinum 8488C).", "r²SCAN relaxation in a fixed cell, 3 runs (cell with vacuum, 5 steps): from 67 s (108 atoms, 4 k-points) to 93 s (72 atoms, 4 k-points) on 16 vCPUs (Intel Xeon), summing to 3.9 min.", "r²SCAN single point with band energies, 2 runs (cell with vacuum): 2.1 min (90 atoms, 12 k-points, bands at 18 k-points) and 3.4 min (108 atoms, 9 k-points, bands at 12 k-points) on 16 vCPUs (Intel Xeon).", "r²SCAN single point with band energies, 2 runs (18 atoms, bands at 1 k-point): 10 s (48 k-points) and 11 s (32 k-points) on 4 vCPUs (Intel Xeon).", "HSE06 single point, 3 runs: from 19 s (18 atoms, 32 k-points) to 2.3 min (54 atoms, 6 k-points, cell with vacuum) on 16 vCPUs (Intel Xeon), summing to 4.7 min.", "Together these used 22 vCPU-hours.", "These runs were for 7 cuts of its faces together."]}}